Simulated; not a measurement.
{"formula": "LaRh2Al3", "space_group": "Cmcm", "property": "optical response and colour of a metal", "method": {"name": "r²SCAN", "program": "dft", "known_error": "In our tests on 21 metals, its reflectance near 633 nm missed the measured one by 4 percentage points in the median, but by 19 to 28 in copper, TiN and AuAl₂, and in an earlier test by 38 in VN."}, "notes": ["The spectrum is that of independent particles, without local fields or spin–orbit coupling. The free electrons' damping isn't calculated, but taken as 0.1 eV. The transitions between bands are smeared by 0.1 eV, and their lifetimes, which would smooth peaks and dips, are left out.", "A reflectance is a flat surface's at normal incidence, and the colour is that of its mirror reflection in daylight. They and ε are means over polarisations. The film is free-standing and has that mean ε, and the sunlight is AM1.5G. The sphere is far smaller than the wavelength, and a value for a range is a mean over photon energy.", "r²SCAN misplaces the f levels of La, so the transitions from or to them are unreliable.", "The lowest plasmon is taken as the first energy at which ε₁ rises through zero with an ε₂ under 2, or under 5 if that zero is sharp. The strongest peak of energy loss can lie far higher. Over 8 eV ε₁ often grazes zero, so the plasmon can be many eV wide, and another zero could have counted. Its energy hasn't been tested against measurement."], "values": {"unscreened_plasma_energy_of_free_electrons_eV": 3.79, "least_unscreened_plasma_energy_over_polarisations_eV": 3.6, "polarisation_of_plasmon_and_onset": "along b", "lowest_plasmon_eV": 14.7, "interband_onset_eV": null, "reflectance_percent": {"450 nm": 44, "550 nm": 50, "633 nm": 55, "650 nm": 57}, "permittivity_at_633_nm": {"ε1": -4.6, "ε2": 13}, "interband_ε2": {"0.5 eV": 59, "0.75 eV": 59, "1 eV": 41, "1.25 eV": 26, "1.5 eV": 20, "2 eV": 13, "3 eV": 8.7, "5 eV": 7.9}, "plasmonic_quality_−ε1/ε2_at_633_nm": 0.34, "colour_CIELAB": {"L*": 77, "a*": -2, "b*": 7, "C*": 7}, "sunlight_absorbed_by_an_opaque_piece_percent": 42, "daylight_through_a_10_nm_film_percent": 33, "width_of_hyperbolic_range_eV": 0.0, "absorption_of_a_small_sphere_in_water_um2_per_um3": {"400 to 700 nm": 22, "700 to 1350 nm": 5.5}, "mean_interband_ε2_from_800_to_2500_nm": 40}, "structure": {"cell": {"a": 10.12, "b": 7.82, "c": 5.587}, "sites": [["La", "4c", 0, 0.1503, 0.25], ["Rh", "8e", 0.2977, 0, 0], ["Al", "4c", 0, 0.5559, 0.25], ["Al", "8g", 0.1926, 0.7791, 0.25]], "relaxed_in": "r²SCAN", "starting_structure": "a calculated one from the Alexandria database"}, "ground_state": {"method": "r²SCAN", "program": "dft", "energy_above_hull_meV_per_atom": 28, "magnetic_order": "none"}, "notes_on_the_results": {"notes": ["The free electrons' plasma energy is 3.79 eV (3.6 along a, 4.1 along b and 3.7 along c). The plasmon is given for light polarised along b, where the crystal conducts best. That polarisation's ε₁ first rises through zero at 3.81 eV, but with an ε₂ of 7.6 that is too damped to count as a plasmon. The lowest zero that is sharp, or has little loss, is the plasmon at 14.70 eV.", "For light polarised along b, the ε₂ of the transitions between bands is already over 1 at 0.3 eV, the lowest energy that is looked at, so no onset is given. A clear window, in which it stays under 1 just above the plasmon, is looked for only where the plasmon lies under 5 eV.", "At 633 nm, by axis, ε is −3.2 + 14i along a, −10 + 14i along b and −0.57 + 13i along c. Depending on the polarisation, it reflects 53% along a, 65% along b and 47% along c, a contrast of 18 points.", "The absorption of a small sphere of it in water has no strong, clear peak between 0.5 and 5 eV, but rises to 54 μm² per μm³ by 5 eV. The sphere's plasmon needs ε₁ near −3.5 and a small ε₂.", "From 2.02 eV to 4.09 eV, ε₁ is negative for one polarisation and positive for another, and that is the widest of several such stretches. But to count as hyperbolic it has to be larger in size than ε₂ in both, and no such range is 0.05 eV wide. Within that stretch it comes nearest at 2.86 eV, where ε is −0.98 + 8.9i along a, −2.2 + 7.6i along b and 2.4 + 8.5i along c."]}, "run_times": {"this_property": ["r²SCAN single point with independent-particle optics (12 atoms, 288 k-points, 144-point k-mesh for the optics, 165 bands, k·p interpolation between the k-points): 1.7 min on 4 vCPUs (AMD EPYC)."]}}